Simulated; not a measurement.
{"formula": "La3ScO6", "space_group": "Cmc2_1", "property": "second-order optical susceptibility", "method": {"name": "r²SCAN perturbation theory to third order, for the electrons at low frequency with the ions held", "program": "The DFT code, with our own scripts for the figures over directions", "known_error": "In our tests on 17 crystals with gaps over 1.5 eV in r²SCAN, a main entry was typically 15% from the one measured with infrared light and at worst 3 times it, in NaNO₂, and small entries were far rougher."}, "notes": ["The response has local fields but no excitons, and keeps r²SCAN's own gap, which is about 4.4 eV on its k-mesh, though a mesh can miss the band edges.", "d is half of χ⁽²⁾, in Voigt's notation with x, y and z along a, b and c. Symmetry, and Kleinman's at low frequency, gives the entries that aren't listed, and all change sign in the inverted crystal.", "A powder's d is Kurtz and Perry's root mean square over orientations, which ignores phase matching. The largest d is a size, without its sign.", "Miller's ratio is the powder's d over the cube of the mean linear susceptibility.", "The remaining notes are on the crystal's structure and ground state.", "The gap in r²SCAN is typically 20 to 30% too narrow, by our tests."], "structure": {"cell": {"a": 9.439, "b": 11.848, "c": 5.83}, "sites": [["La", "4a", 0, 0.1046, 0], ["La", "8b", 0.1948, 0.393, 0.0387], ["Sc", "4a", 0, 0.3117, 0.5695], ["O", "4a", 0, 0.284, 0.2276], ["O", "4a", 0, 0.4599, 0.7304], ["O", "8b", 0.1539, 0.239, 0.7431], ["O", "8b", 0.1598, 0.0124, 0.2714]], "relaxed_in": "r²SCAN", "starting_structure": "a calculated one from the Alexandria database"}, "values": {"powder_d_pm_per_V": 2.79, "largest_d_with_pump_and_harmonic_polarised_alike_pm_per_V": 4.99, "light_polarised_for_that_d": "along c", "d_pm_per_V": {"d33": -4.99, "d31": 2.72, "d32": 2.46}, "refractive_indices_for_light_polarised": {"along a": 2.023, "along b": 2.017, "along c": 2.038}, "miller_ratio_pm_per_V": 0.093}, "ground_state": {"method": "r²SCAN", "program": "dft", "energy_above_hull_meV_per_atom": 62, "magnetic_order": "none"}, "notes_on_the_results": {"notes": ["The remaining notes are on the crystal's structure and ground state.", "Another structure of this formula, one from the Materials Project in space group R-3, lies 18 meV per atom below the crystal."]}, "run_times": {"this_property": ["r²SCAN DFPT Raman tensors and χ⁽²⁾ with their ground state (20 atoms, 12 k-points, 36-point k-mesh for the density and further k-points of its own for the field's response): 65 s on 16 vCPUs (AMD EPYC)."]}}